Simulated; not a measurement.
{"formula": "MnSn2I6", "space_group": "P-31m", "property": "phonon spectrum", "method": {"name": "harmonic phonons by finite displacements in r²SCAN+U+rVV10", "program": "The DFT code for the forces and phonopy 4.13 for the interpolation, with our own scripts for the force constants and sums", "known_error": "In our tests of r²SCAN on magnetic insulators, mostly with a U, the highest optical frequency at Γ, without any longitudinal shift, was typically 1% from the measured one and at worst 35% (17 crystals), and the entropy, which lacks the spins' part, up to 22% too low (4)."}, "notes": ["The force constants are from frozen waves at 6 distinct wavevectors, on a superlattice that is at least 13 Å across.", "Its magnetic state has less symmetry than its space group, as has any distortion that comes with it, which can split modes, and where it makes two kinds of one named point, the softer is listed.", "The LO–TO splitting is from Born charges and ε∞ found by perturbation theory with PBEsol+U, on the crystal as relaxed in PBEsol+U, with a U of 3.9 eV on Mn, so the longitudinal modes and the highest frequency are less sure than the rest.", "The optical frequencies at Γ are without the shift of the longitudinal modes.", "The sums over the modes are given whether or not the crystal survives to each temperature, and leave out anharmonicity, thermal expansion and the spins' part.", "An instability between the calculated wavevectors could be missed, as could a weak one to a uniform strain.", "The Debye temperature is that of a Debye spectrum with the same mean frequency, and can lie far from the usual one, which rests on the sound waves.", "The dispersion's lines are in the reciprocal axes of the conventional cell, and run from Γ up to the wave that doubles the primitive cell. A point with * is interpolated, which is least sure for the lowest branches, and can make a real mode imaginary. At ζ = 0 the longitudinal modes have their shift for that direction. The moments make some equivalent directions unlike. Each line is only one of those, and its indices don't say which.", "The values leave out spin–orbit coupling.", "The remaining notes are on the crystal's structure and ground state.", "In our tests on five chlorides and bromides, the gap in r²SCAN with a U was up to 1.5 eV too narrow.", "With spin–orbit coupling a gap in r²SCAN+U+rVV10 is usually too narrow, so it needn't be nearer the real one than the gap without.", "r²SCAN+U+rVV10 can choose the wrong magnetic order, or give one to a crystal that really has none."], "caution": "The crystal's structure or ground state is in some doubt; see the notes after the results.", "values": {"has_imaginary_modes": false, "highest_frequency_cm-1": 166, "optical_frequencies_at_gamma_cm-1": [12, 49, 53, 53, 57, 57, 58, 66, 66, 73, 73, 84, 84, 89, 91, 91, 94, 99, 103, 104, 104, 129, 129, 153], "highest_longitudinal_frequency_at_gamma_cm-1": 162, "frequencies_at_zone_boundary_cm-1": {"A": [16, 16, 27, 33, 52, 54, 54, 60, 60, 60, 67, 67, 77, 77, 80, 80, 86, 86, 86, 91, 97, 101, 111, 111, 131, 131, 166], "L": [22, 29, 38, 38, 40, 42, 48, 51, 53, 58, 65, 66, 69, 78, 81, 85, 86, 92, 92, 95, 98, 99, 119, 123, 138, 139, 146], "M": [23, 23, 39, 41, 43, 44, 50, 54, 55, 58, 65, 67, 73, 73, 77, 86, 89, 93, 94, 94, 94, 96, 112, 134, 138, 148, 149]}, "dispersion_cm-1": {"(ζ, 0, 0)": {"ζ = 0": [0, 0, 0, 12, 49, 53, 53, 57, 57, 58, 66, 66, 73, 84, 84, 89, 89, 91, 94, 99, 103, 104, 104, 122, 129, 144, 153], "ζ = 1/4*": [10, 22, 26, 31, 44, 48, 52, 54, 56, 61, 63, 67, 72, 80, 80, 89, 90, 91, 94, 94, 95, 100, 111, 132, 140, 145, 146], "ζ = 1/2": [23, 23, 39, 41, 43, 44, 50, 54, 55, 58, 65, 67, 73, 73, 77, 86, 89, 93, 94, 94, 94, 96, 112, 134, 138, 148, 149]}, "(ζ, ζ, 0)": {"ζ = 0": [0, 0, 0, 12, 49, 53, 53, 57, 57, 58, 66, 66, 73, 84, 84, 89, 89, 91, 94, 99, 103, 104, 104, 122, 129, 144, 153], "ζ = 1/3*": [32, 32, 36, 37, 41, 41, 50, 50, 60, 60, 61, 69, 75, 75, 76, 90, 90, 92, 94, 94, 94, 100, 100, 121, 148, 150, 150], "ζ = 1/2": [23, 23, 39, 41, 43, 44, 50, 54, 55, 58, 65, 67, 73, 73, 77, 86, 89, 93, 94, 94, 94, 96, 112, 134, 138, 148, 149]}, "(0, 0, ζ)": {"ζ = 0": [0, 0, 0, 12, 49, 53, 53, 57, 57, 58, 66, 66, 73, 73, 84, 84, 89, 91, 91, 94, 100, 103, 104, 104, 129, 129, 162], "ζ = 1/4*": [11, 11, 21, 23, 50, 55, 55, 57, 57, 59, 67, 67, 74, 74, 83, 83, 87, 88, 88, 93, 99, 102, 108, 108, 130, 130, 164], "ζ = 1/2": [16, 16, 27, 33, 52, 54, 54, 60, 60, 60, 67, 67, 77, 77, 80, 80, 86, 86, 86, 91, 97, 101, 111, 111, 131, 131, 166]}}, "density_of_states": {"bin_width_cm-1": 10, "percent_of_modes": [0, 2, 7, 5, 9, 13, 8, 9, 9, 19, 3, 3, 2, 3, 7, 1, 0]}, "mean_frequency_cm-1": 78, "mean_frequency_by_element_cm-1": {"Mn": 113, "Sn": 80, "I": 71}, "debye_temperature_of_the_mean_frequency_K": 149, "widest_gap_cm-1": 0, "zero_point_energy_meV_per_atom": 14.4, "vibrational_free_energy_meV_per_atom": {"50 K": 12, "100 K": 1, "200 K": -35, "298 K": -84, "600 K": -279, "1000 K": -597}, "vibrational_entropy_J_per_K_mol_atoms": {"50 K": 12.9, "100 K": 26.6, "200 K": 42.8, "298 K": 52.6, "600 K": 69.9, "1000 K": 82.6}, "isochoric_heat_capacity_J_per_K_mol_atoms": {"50 K": 16.6, "100 K": 22.2, "200 K": 24.2, "298 K": 24.6, "600 K": 24.9, "1000 K": 24.9}, "isochoric_specific_heat_at_298_K_J_per_g_K": 0.21, "mean_on_site_force_constant_N_per_m": {"Mn": 46, "Sn": 55, "I": 44}, "rms_displacement_along_one_axis_at_298_K_Å": {"Mn": 0.165, "Sn": 0.163, "I": 0.163}, "rms_displacement_along_one_axis_at_0_K_Å": {"Mn": 0.059, "Sn": 0.049, "I": 0.049}, "rms_displacement_by_axis_at_298_K_Å": {"Mn": {"c": 0.181, "perpendicular to c": 0.156}, "Sn": {"c": 0.189, "perpendicular to c": 0.149}, "I": {"c": 0.16, "perpendicular to c": 0.164}}}, "structure": {"cell": {"a": 7.619, "c": 6.951}, "sites": [["Mn", "1a", 0, 0, 0], ["Sn", "2c", "1/3", "2/3", 0], ["I", "6k", 0.3101, 0, 0.2536]], "relaxed_in": "r²SCAN+U+rVV10 (U = 1.7 eV on Mn)", "starting_structure": "a calculated one from the Alexandria database"}, "ground_state": {"method": "r²SCAN+U+rVV10", "program": "dft", "energy_above_hull_meV_per_atom": 10, "magnetic_order": "antiferromagnetic"}, "notes_on_the_results": {"notes": ["The zone's boundary is listed only where a wave doubles the cell. The softest mode there has 67% of its kinetic energy on I and 26% on Sn, and moves the atoms mostly perpendicular to c.", "The spectrum has no gap wider than 6 cm⁻¹.", "The forces are those of its calculated antiferromagnetic order at 0 K.", "The remaining notes are on the crystal's structure and ground state.", "The ground state's band edges weren't searched for again with spin–orbit coupling, so its gap with that may be too wide."]}, "run_times": {"this_property": ["r²SCAN+U+rVV10 single point, 76 runs (spin-polarised): from 17 s (18 atoms, 32 k-points) to 2.3 min (36 atoms, 16 k-points) on 16 vCPUs, summing to 90 min.", "PBEsol+U single point (18 atoms, 18 k-points, spin-polarised): 22 s on 4 vCPUs (Intel Xeon).", "PBEsol+U relaxation, 2 runs (18 atoms, spin-polarised): 16 s (18 k-points, 7 steps) and 29 s (72 k-points, 2 steps) on 16 vCPUs.", "PBEsol+U single point with band energies, 3 runs (18 atoms, 72 k-points, spin-polarised): from 36 s (bands at 34 k-points) to 99 s (bands at 58 k-points) on 16 vCPUs (Intel Xeon), summing to 3.3 min.", "PBEsol+U DFPT permittivity and Born charges with their ground state (18 atoms, 24 k-points, further k-points of its own for the field's response, spin-polarised): 3.4 min on 16 vCPUs (Intel Xeon).", "phonopy, phonon spectrum and thermal properties from given force constants (9 atoms): 3 s on 4 vCPUs (AMD EPYC).", "phonopy, phonon density of states from given force constants (9 atoms): 2 s on 4 vCPUs (AMD EPYC).", "phonopy, phonon dispersion from given force constants (9 atoms): 1 s on 4 vCPUs (AMD EPYC).", "Together these used 26 vCPU-hours."]}}